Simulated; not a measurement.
{"formula": "CdZnSe2", "space_group": "P-4m2", "property": "dielectric response", "method": {"name": "r²SCAN perturbation theory for the field, and r²SCAN+rVV10 finite displacements for the vibrations, at 0 K", "program": "dft", "known_error": "In our tests against measurements, in r²SCAN, electronic permittivities of main-group and closed-shell compounds were typically 4% too high (65 crystals), and static ones under 20 were 4% off (85, mostly measured at room temperature)."}, "notes": ["In our tests on crystals that have gaps under 1.5 eV and no Pb or Bi, the electronic permittivity was up to 40% off.", "The indices and the reflectance, at normal incidence, hold well below the gap and above the vibrations, and the polarisability is by Clausius and Mossotti's relation. A single permittivity is a mean over directions, and the single index and the reflectance follow from the mean electronic permittivity. The principal indices are listed lowest first, and the birefringence is their spread.", "Tensors have x along a and y in the plane of a and b, and a Born tensor is that of the atom at its site's listed position, with a row for each direction of the field.", "The listed frequencies are harmonic, at Γ and transverse, with each degenerate set given once. Stability away from Γ wasn't calculated.", "The static permittivity is for a cell that keeps its shape, so it leaves out any part from a piezoelectric strain.", "The remaining notes are on the crystal's structure and ground state.", "The gap in r²SCAN+rVV10 is typically 20 to 30% too narrow, by our tests."], "caution": "Some of these results are doubtful; see the notes after them.", "values": {"static_permittivity": 9.74, "electronic_permittivity": 6.5, "ionic_permittivity": 3.24, "refractive_index": 2.55, "principal_refractive_indices": [2.545, 2.545, 2.558], "birefringence": 0.012, "reflectance_below_the_gap": 0.191, "electronic_polarisability_Å3_per_formula_unit": 15.6, "static_permittivity_tensor": [[9.82, 0, 0], [0, 9.82, 0], [0, 0, 9.58]], "electronic_permittivity_tensor": [[6.48, 0, 0], [0, 6.48, 0], [0, 0, 6.54]], "born_charges_e": [{"site": "Cd", "mean": 2.2, "tensor": [[2.11, 0, 0], [0, 2.11, 0], [0, 0, 2.39]]}, {"site": "Zn", "mean": 2.09, "tensor": [[2.19, 0, 0], [0, 2.19, 0], [0, 0, 1.9]]}, {"site": "Se", "mean": -2.15, "tensor": [[-2.29, 0, 0], [0, -2.01, 0], [0, 0, -2.15]]}], "infrared_active_frequencies_cm-1": [52, 166, 179, 196, 203], "permittivity_that_each_adds": [0.07, 0.27, 1.56, 0.75, 0.6], "other_optical_frequencies_cm-1": [188], "highest_polar_longitudinal_frequency_cm-1": 232}, "structure": {"cell": {"a": 4.125, "c": 5.939}, "sites": [["Cd", "1a", 0, 0, 0], ["Zn", "1c", 0.5, 0.5, 0.5], ["Se", "2g", 0, 0.5, 0.2739]], "relaxed_in": "r²SCAN+rVV10", "starting_structure": "a calculated one from the Materials Project"}, "ground_state": {"method": "r²SCAN+rVV10", "program": "dft", "energy_above_hull_meV_per_atom": 14, "magnetic_order": "none"}, "notes_on_the_results": {"notes": ["The least direct gap is only 1.30 eV in r²SCAN, whose gaps are usually too narrow, so the electronic permittivity and the figures that follow from it may be too large. In our tests r²SCAN's ε∞ was 7% above measurement in GaAs, but 29% in Cu₂O, whose band edge has d states.", "Of the 3.24 that the ions add to the mean permittivity, 1.56 comes from the vibration at 179 cm⁻¹ (kinetic energy 62% Se and 30% Cd), 0.75 from that at 196 cm⁻¹ (61% Zn and 37% Se) and 0.60 from that at 203 cm⁻¹ (57% Se and 41% Zn). The lowest vibration that adds 0.1 or more is at 166 cm⁻¹ (65% Cd, 20% Zn and 16% Se), and adds 0.27. The polar vibrations' mean frequency, weighted by what each adds and taken over inverse squares, is 185 cm⁻¹. That leaves out those under 166 cm⁻¹, which together add only 0.07.", "The lowest optical vibration's kinetic energy is 35% Cd, 34% Se and 32% Zn, and the highest one's 57% Se and 41% Zn.", "The remaining notes are on the crystal's structure and ground state.", "Another structure of this formula, one built by analogy in space group I-42d, lies 10 meV per atom below the crystal."]}, "run_times": {"this_property": ["r²SCAN+rVV10 finite-difference Γ-point phonons with their ground state (4 atoms, 216 k-points): 16 s on 16 vCPUs (AMD EPYC).", "r²SCAN DFPT permittivity and Born charges with their ground state (4 atoms, 216 k-points, 1,000-point k-mesh for the density and further k-points of its own for the field's response): 58 s on 4 vCPUs (AMD EPYC).", "Together these used 8.1 vCPU-minutes."]}}